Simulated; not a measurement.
{"reaction": "Ir(iPr-fmd)3 → Ir(iPr-fmd)2 + iPr-fmd", "what": "Loss of iPr-fmd from tris(N,N'-diisopropylformamidinato)iridium as a radical, in the gas", "ligands": {"iPr-fmd": "N,N'-diisopropylformamidinato"}, "about": "Each species is calculated as one uncharged molecule in vacuum, in its lowest form found, whatever its form in a real solid, liquid or vapour. Molecules are chosen to fill series, and some have never been made.", "series": ["Loss of iPr-fmd from M(iPr-fmd)3 as a radical, in the gas", "Loss of X from IrX3 as a radical, in the gas"], "method": {"program": "The DFT code, in Gaussian basis sets, with all electrons and scalar relativity (X2C).", "structures": "Shapes, conformers and spins were searched with the learned potential OrbMol-v2. The lowest few of each spin were then relaxed in PBE0-D3(BJ), which also gave the harmonic vibrations. That used x2c-TZVPPall on C and H, and the energies' basis on other atoms.", "energies": "Single points on those structures, each with a search for lower electronic states, in x2c-TZVPPall (quadruple zeta from K on) with added diffuse functions, and with no counterpoise correction. Open shells are unrestricted, and so is a singlet where that lowers it. Each species has the spin that is lowest in ωB97M-V, which is the main method. ωB97M(2) is a double hybrid. Its second-order term can fail badly for a partly filled d shell, above all in the first row.", "thermal_terms": "An ideal gas at 1 bar, of rigid rotors with PBE0-D3(BJ)'s unscaled harmonic vibrations. The entropy of modes under about 100 cm⁻¹ is damped by Grimme's formula. Only one conformer counts, so entropies and free energies of floppy molecules are rough. All the methods share these terms, and the spin–orbit shift.", "charges_and_bond_orders": "Intrinsic charges and spin populations come from the DFT code's own form of intrinsic atomic orbitals, and bond orders are Wiberg–Mayer indices in similar orbitals.", "spin_orbit_coupling": "Its shift is that of self-consistent two-component PBE0, in a triple-zeta basis with spin–orbit core potentials on heavy atoms. A light degenerate radical has its first-order lowering instead, and a free F, Cl or Br atom has its hydride's shift plus that lowering (an atom's from the DFT code's built-in PBE atom)."}, "check_against_measurements": "This reaction counts as unchecked, as the check had too few cases like it. On 30 measured transition metals' bond enthalpies (nearly all to F, Cl or methyl, and none of them to Zr or Hf), ωB97M-V is off by a mean of 18 kJ/mol (4.8%), and passes the marks that were set beforehand.", "check_of_the_search": "Of 139 random reactions that were searched again, with 2.5 times the effort and other random starts, 0 of 263 species and 2 of 32 saddles came out over 4 kJ/mol lower. The largest fall in a barrier was 41 kJ/mol (13%). The reaction enthalpies moved by a mean of 0.1 kJ/mol (0.04%). That leaves out 1 whose repeat hadn't ended.", "products_less_reactants": {"enthalpy_at_298_K_kJ_per_mol": {"ωB97M-V": 293.0, "PBE0-D3(BJ)": 277.5, "r²SCAN-D4": 263.7, "ωB97M(2)": 306.2}, "agreement": "The 4 values agree on its sign. They span 43 kJ/mol, or 15% of ωB97M-V's.", "its_parts_kJ_per_mol": {"ωB97M-V electronic energy": 309.2, "spin–orbit shift": -4.7, "PBE0-D3(BJ) zero-point energy": -13.7, "heating to 298 K": 2.3}, "PBE0-D3(BJ)_entropy_at_298_K_J_per_mol_K": 257, "ωB97M-V_Gibbs_energy_at_1_bar_kJ_per_mol": {"298 K": 217, "500 K": 164, "700 K": 112}, "D3(BJ)_dispersion's_part_of_PBE0's_value_kJ_per_mol": 69.7}, "the_broken_bond_in_PBE0-D3(BJ)": {"ligand": "iPr-fmd", "binds": "by 2 of its 2 possible donor atoms", "distances_Å": {"Ir–N": [2.076, 2.094]}, "sum_of_those_bonds'_orders": 0.92, "ligand's_intrinsic_charge_e": -0.33, "ligand's_Bader_charge_e": -0.44, "electronic_energy_to_part_the_unrelaxed_fragments_kJ_per_mol": 524, "their_relaxation_afterwards_kJ_per_mol": {"the rest": -194, "the ligand": -37}}, "ceilings_on_the_rate": {"method": "A rough ceiling, as no path was searched: the equilibrium constant, times the rate at which the two products would rejoin if every collision of hard spheres 5 Å across did so, and at most kT/h. A barrier to rejoining, a change of spin or the need to line up makes the real rate lower, perhaps by powers of ten. It's the forward rate alone, in the high-pressure limit, so a small molecule at a reactor's pressure can be far slower, and a surface far faster. The rates aren't checked against measurements, and an error of 10 kJ/mol changes one 8-fold at 300 °C. The methods share their entropies, whose error can be tenfold too, and isn't in the spread.", "200 °C": {"log10_of_the_rate_per_s": {"ωB97M-V": -9.3, "PBE0-D3(BJ)": -7.6, "r²SCAN-D4": -6.0, "ωB97M(2)": -10.7}, "spread_across_methods_in_powers_of_ten": 4.7, "in_ωB97M-V": {"set_by": "the products' parting", "ΔH_kJ_per_mol": 291, "log10_of_the_prefactor_of_exp(−ΔH/RT)_per_s": 22.9}}, "300 °C": {"log10_of_the_rate_per_s": {"ωB97M-V": -3.7, "PBE0-D3(BJ)": -2.3, "r²SCAN-D4": -1.0, "ωB97M(2)": -4.9}, "spread_across_methods_in_powers_of_ten": 3.9, "in_ωB97M-V": {"set_by": "the products' parting", "ΔH_kJ_per_mol": 290, "log10_of_the_prefactor_of_exp(−ΔH/RT)_per_s": 22.8}}, "400 °C": {"log10_of_the_rate_per_s": {"ωB97M-V": 0.3, "PBE0-D3(BJ)": 1.5, "r²SCAN-D4": 2.5, "ωB97M(2)": -0.8}, "spread_across_methods_in_powers_of_ten": 3.3, "in_ωB97M-V": {"set_by": "the products' parting", "ΔH_kJ_per_mol": 289, "log10_of_the_prefactor_of_exp(−ΔH/RT)_per_s": 22.7}}}, "species": [{"species": "Ir(iPr-fmd)3", "name": "tris(N,N'-diisopropylformamidinato)iridium", "formula": "C21H45IrN6", "spin": "singlet", "spins_tried": ["singlet", "triplet", "quintet"], "starts_relaxed": {"by the learned potential": 62, "by DFT, until clearly higher": 7}, "in_PBE0-D3(BJ)": {"bonds_to_the_centre": [{"ligand": "iPr-fmd", "count": 2, "binds": "by 2 of its 2 possible donor atoms", "distances_Å": {"Ir–N": [2.076, 2.094]}, "sum_of_those_bonds'_orders": 0.92, "ligand's_intrinsic_charge_e": -0.33}, {"ligand": "iPr-fmd", "count": 1, "binds": "by 2 of its 2 possible donor atoms", "distances_Å": {"Ir–N": [2.067, 2.082]}, "sum_of_those_bonds'_orders": 0.95, "ligand's_intrinsic_charge_e": -0.31}], "angles_degrees": {"N–Ir–N": [62, 88, 89, 90, 103, 104, 105, 106, 163, 164]}, "centre's_charge_e": {"intrinsic": 0.97, "Bader": 1.29}, "dipole_moment_D": 0.67, "highest_filled_level_eV": -4.73, "orbital_gap_eV": 4.53, "zero_point_energy_kJ_per_mol": 1713.7, "entropy_at_298_K_J_per_mol_K": 872, "strongest_harmonic_infrared_bands_[cm⁻¹,km/mol]": [[1231, 209], [1648, 1115], [3048, 181], [3056, 181], [3131, 281]], "atoms_Å": "Ir 0.000 0.000 0.000; C 1.897 3.309 -0.985; C 1.277 2.371 -2.009; C -0.025 2.944 -2.548; N 1.067 1.059 -1.457; C 1.680 -0.016 -1.885; N 1.338 -1.066 -1.177; C 1.719 -2.413 -1.507; C 2.142 -3.182 -0.266; C 0.599 -3.153 -2.227; H 1.235 3.407 -0.124; H 2.054 4.303 -1.410; H 2.857 2.927 -0.635; H 1.981 2.264 -2.847; H -0.757 3.024 -1.743; H 0.134 3.938 -2.974; H -0.440 2.295 -3.320; H 2.388 -0.036 -2.721; H 2.579 -2.350 -2.189; H 1.309 -3.235 0.437; H 2.975 -2.693 0.237; H 2.438 -4.200 -0.526; H -0.260 -3.260 -1.563; H 0.921 -4.152 -2.529; H 0.275 -2.608 -3.115; C -2.856 -1.709 -2.205; C -2.195 -0.353 -2.428; C -3.153 0.595 -3.133; N -1.677 0.186 -1.199; C -2.266 1.045 -0.401; N -1.511 1.285 0.644; C -1.873 2.201 1.693; C -1.027 3.465 1.649; C -1.770 1.530 3.053; H -3.097 -2.191 -3.155; H -2.198 -2.368 -1.641; H -3.781 -1.588 -1.637; H -1.327 -0.504 -3.081; H -2.700 1.575 -3.289; H -3.437 0.187 -4.105; H -4.073 0.729 -2.558; H -3.241 1.510 -0.568; H -2.921 2.488 1.525; H -1.336 4.167 2.427; H -1.117 3.961 0.681; H 0.022 3.218 1.812; H -2.435 0.669 3.113; H -2.025 2.229 3.852; H -0.751 1.175 3.213; C 3.650 0.214 1.165; C 2.517 0.287 2.178; C 2.348 1.713 2.682; N 1.295 -0.222 1.616; C 0.571 -1.166 2.164; N -0.522 -1.367 1.460; C -1.433 -2.474 1.570; C -2.870 -1.977 1.610; C -1.135 -3.374 2.756; H 4.569 0.630 1.583; H 3.382 0.785 0.275; H 3.839 -0.814 0.858; H 2.772 -0.352 3.036; H 1.552 1.775 3.425; H 3.273 2.077 3.134; H 2.093 2.371 1.850; H 0.855 -1.705 3.071; H -1.325 -3.080 0.657; H -3.067 -1.460 2.552; H -3.570 -2.811 1.520; H -3.050 -1.279 0.794; H -1.216 -2.821 3.696; H -0.136 -3.810 2.698; H -1.856 -4.192 2.788"}}, {"species": "Ir(iPr-fmd)2", "name": "bis(N,N'-diisopropylformamidinato)iridium", "formula": "C14H30IrN4", "spin": "doublet", "⟨S²⟩_in_ωB97M-V": 0.754, "spins_tried": ["doublet", "quartet"], "starts_relaxed": {"by the learned potential": 54, "by DFT, until clearly higher": 3}, "in_PBE0-D3(BJ)": {"bonds_to_the_centre": [{"ligand": "iPr-fmd", "count": 2, "binds": "by 2 of its 2 possible donor atoms", "distances_Å": {"Ir–N": [2.022, 2.053]}, "sum_of_those_bonds'_orders": 1.1, "ligand's_intrinsic_charge_e": -0.28}], "angles_degrees": {"N–Ir–N": [64, 114, 119, 177]}, "centre's_charge_e": {"intrinsic": 0.55, "Bader": 0.83}, "centre's_intrinsic_spin_population": 0.8, "dipole_moment_D": 0.43, "highest_filled_level_eV": -4.86, "orbital_gap_eV": 3.37, "zero_point_energy_kJ_per_mol": 1140.0, "entropy_at_298_K_J_per_mol_K": 688, "strongest_harmonic_infrared_bands_[cm⁻¹,km/mol]": [[1222, 131], [1245, 170], [1621, 701], [2993, 121], [3134, 236]], "atoms_Å": "Ir 0.000 0.000 0.000; C 0.300 3.879 -0.026; C -1.025 3.168 -0.236; C -1.472 3.222 -1.690; N -0.958 1.802 0.223; C -1.857 1.296 1.038; N -1.624 0.013 1.203; C -2.366 -0.831 2.104; C -1.468 -1.320 3.230; C -3.003 -1.989 1.354; H 0.228 4.927 -0.324; H 0.603 3.832 1.021; H 1.081 3.410 -0.624; H -1.785 3.677 0.374; H -1.503 4.252 -2.052; H -0.784 2.654 -2.317; H -2.463 2.782 -1.804; H -2.671 1.857 1.508; H -3.168 -0.220 2.541; H -0.623 -1.875 2.817; H -2.014 -1.976 3.911; H -1.066 -0.480 3.797; H -2.232 -2.606 0.891; H -3.660 -1.625 0.563; H -3.584 -2.619 2.031; C 2.013 1.538 -2.943; C 2.668 0.688 -1.870; C 3.486 1.529 -0.899; N 1.684 -0.094 -1.161; C 1.840 -1.383 -0.955; N 0.873 -1.810 -0.166; C 0.595 -3.192 0.144; C 1.858 -4.010 0.361; C -0.295 -3.814 -0.926; H 2.764 2.091 -3.511; H 1.332 2.259 -2.491; H 1.438 0.918 -3.631; H 3.349 -0.020 -2.364; H 4.216 2.143 -1.432; H 2.831 2.186 -0.326; H 4.016 0.892 -0.191; H 2.651 -1.984 -1.373; H 0.037 -3.182 1.085; H 2.433 -4.112 -0.563; H 1.600 -5.016 0.694; H 2.497 -3.549 1.116; H -1.178 -3.197 -1.095; H 0.248 -3.888 -1.872; H -0.616 -4.817 -0.634"}}, {"species": "iPr-fmd", "name": "the neutral radical of the N,N'-diisopropylformamidinato ligand", "formula": "C7H15N2", "smiles": "CC(C)[N]C=NC(C)C", "spin": "doublet", "⟨S²⟩_in_ωB97M-V": 0.785}], "run_times": ["search over shapes, conformers and spins, with the learned potential OrbMol-v2, 3 runs (24 to 73 atoms): 85 to 3,248 s each on 4 vCPUs (AMD EPYC).", "PBE0-D3(BJ) relaxations and vibrations, in the DFT code (73 atoms): 250 s on one H200.", "single points in four functionals, with PBE0's charges and bond orders, in the DFT code (73 atoms): 81 s on one H200.", "PBE0-D3(BJ) relaxations and vibrations, in the DFT code (49 atoms): 2,293 s on 32 vCPUs (AMD EPYC).", "single points in four functionals, with PBE0's charges and bond orders, in the DFT code (49 atoms): 544 s on 32 vCPUs (AMD EPYC).", "PBE0-D3(BJ) relaxations and vibrations, in the DFT code (24 atoms): 159 s on 8 vCPUs (AMD EPYC).", "single points in four functionals, with PBE0's charges and bond orders, in the DFT code (24 atoms): 88 s on 8 vCPUs (AMD EPYC).", "PBE0 single points without and with spin–orbit coupling, in the DFT code (73 atoms): 116 s on 32 vCPUs (AMD EPYC).", "PBE0 single points without and with spin–orbit coupling, in the DFT code (49 atoms): 389 s on 16 vCPUs (AMD EPYC).", "PBE0 single points without and with spin–orbit coupling, in the DFT code (24 atoms): 175 s on 8 vCPUs (AMD EPYC).", "PBE0-D3(BJ) single points of the two unrelaxed fragments, in the DFT code (49 atoms): 42 s on 32 vCPUs (AMD EPYC)."]}